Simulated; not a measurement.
{"formula": "PbAs2O6", "space_group": "P-31m", "property": "point defect", "of": {"defect": "Tl on Pb's site"}, "method": {"name": "HSE06 supercell at one k-point, with the atoms held where r²SCAN left them after a search in PBEsol, and corrected for its size", "program": "VASP 6.6.1, with our DFT code for the band gap and the permittivities, and pydefect 0.10.1 for the correction"}, "notes": ["Charges from +1 to −1 were calculated, in a supercell of 72 atoms whose images lie 9.8 Å apart. There, at one mean-value k-point, away from Γ, VASP relaxed eight defect structures with PBEsol, and then, with r²SCAN, the best at each charge that the defect held. A relaxation stops, often at its first step in the second functional, once it is predicted to gain under 4 meV more in the first or 8 meV in the second, and that gain is counted. One that runs out of steps may have up to 50 meV left. The size correction (after Kumagai and Oba) uses a static permittivity of 15 to 26 by axis.", "Spin–orbit coupling is left out, and could move a level in the 6p shell of Tl by half an eV or more, though hardly one in its 6s shell.", "Only the nearest neighbours are listed, so longer bonds may be left out.", "In such a compound of Pb, HSE06's gap may be too wide as well as too narrow, and the levels' depths err with it.", "The remaining notes are on the crystal's structure and ground state.", "The gap in r²SCAN is typically 20 to 30% too narrow, by our tests.", "With spin–orbit coupling a gap in r²SCAN is usually too narrow, so it needn't be nearer the real one than the gap without."], "structure": {"cell": {"a": 4.889, "c": 5.528}, "sites": [["Pb", "1a", 0, 0, 0], ["As", "2d", "1/3", "2/3", 0.5], ["O", "6k", 0.3841, 0, 0.3127]], "relaxed_in": "r²SCAN", "starting_structure": "a calculated one from the Materials Project"}, "values": {"host_band_gap_eV": 3.86, "stable_charges": [1, 0, -1], "transition_levels": [{"charges": "+1/0", "above_valence_band_eV": 0.92, "below_conduction_band_eV": 2.94}, {"charges": "0/-1", "above_valence_band_eV": 1.44, "below_conduction_band_eV": 2.42}]}, "ground_state": {"method": "r²SCAN", "program": "our DFT code", "energy_above_hull_meV_per_atom": 0, "magnetic_order": "none"}, "notes_on_the_results": {"notes": ["VASP then ran HSE06 on three of the defect's structures and on the perfect cell, with the atoms held. Those are the states that were stable in r²SCAN or might become so, and the hybrid hasn't tested any other charge. The valence-band top is the perfect cell's highest level, moved by r²SCAN's step from its k-point to the true top, and the gap of 3.9 eV is HSE06's by our DFT code. These values leave out spin–orbit coupling, which narrows the ground state's gap by 0.17 eV.", "As the Fermi level rises through the gap, the defect's charge goes from +1 to 0, then −1. (+1/0) lies 0.92 eV above the valence-band top and 2.94 eV below the conduction-band bottom. (0/−1) lies 1.44 eV above the valence-band top and 2.42 eV below the conduction-band bottom.", "Counting from the valence-band top, the study from r²SCAN's energies, in the same gap, has (+1/0) at 1.01 eV; (0/−1) at 1.44 eV.", "At a charge of −1, it has 6 O at 2.61 Å, where Pb had 6 O at 2.55 Å. At a charge of 0, with one unpaired electron and 50% of the atoms' spin on one Tl, it has 6 O at 2.53 Å, where Pb had 6 O at 2.55 Å. At a charge of +1, it has 6 O at 2.44 Å, where Pb had 6 O at 2.55 Å."], "on_the_method": {"known_error": "Only two deep acceptors' levels were checked, which were 0.06 and 0.13 eV deeper than measured."}}, "run_times": {"this_property": ["Our DFT code, r²SCAN single point (9 atoms, 81 k-points): 6 s on 4 vCPUs (Intel Xeon).", "Our DFT code, HSE06 single point with band energies (9 atoms, 4×4×4 k-mesh, bands at 1 k-point): 9 s on 16 vCPUs (Intel Xeon).", "Our DFT code, r²SCAN single point with band energies (9 atoms, 6×6×6 k-mesh, bands at 4 k-points): 6 s on 4 vCPUs (Intel Xeon).", "Our DFT code, r²SCAN DFPT Γ-point phonons, permittivity and Born charges with their ground state (9 atoms, 81 k-points, further k-points of its own for the field's response): 8 s on 16 vCPUs (AMD EPYC).", "pydefect, finite-size charge corrections, 10 runs: 2 to 4 s each on 4 vCPUs, summing to 31 s.", "Its runs, timed or not, include those on the perfect crystal, and the semilocal search for the defect's structures."]}}